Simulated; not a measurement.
{"formula": "BaAgW2O8", "space_group": "P-1", "property": "relaxed structure and formation energy", "method": {"name": "r²SCAN", "program": "dft", "known_error": "On oxides and halides in our tests, it missed measured formation enthalpies by 0.07 eV per atom and volumes by 1% on average. Its competing phases and elements may have used one too. Put on one zero, their energies agreed within 0.13 meV per atom in nine of ten, but about one magnetic run in fifty ended in another state."}, "notes": ["A learned potential took the relaxation's first steps, and DFT finished it. No distortion of lower symmetry was looked for, except any that an order of spins or orbitals brings, so the crystal may be unstable against one.", "The values with spin–orbit coupling rest on a further run, with no atom moved and the spins started along c. All the others leave it out.", "The hull is built from a list of measured and predicted phases of these elements, in the same method. Most of those were relaxed by a learned potential and then loosely by DFT, which in a few left the potential's cell as it was.", "In our tests the cohesive energies of 22 transition metals missed by 0.4 eV per atom on average, and a compound carries its elements' errors in proportion.", "A label such as O1 counts that element's sites, in the structure's order.", "The formation energy is relative to fcc Ag, bcc Ba, bcc W and O₂ molecules.", "Our list of phases has no other structure of this formula, so none was compared.", "Its gap is called direct or indirect in the zone of the magnetic cell, which is twice as large as the crystal's primitive cell and folds its bands.", "r²SCAN can choose the wrong magnetic order, or give one to a crystal that really has none."], "caution": "Some of these results are doubtful; see the notes after them.", "structure": {"cell": {"a": 4.965, "b": 6.244, "c": 6.738, "alpha": 108.26, "beta": 91.32, "gamma": 110.83}, "sites": [["Ag", "1a", 0, 0, 0], ["Ba", "1f", 0.5, 0, 0.5], ["W", "2i", 0.2476, 0.5222, 0.8453], ["O", "2i", 0.1355, 0.676, 0.1601], ["O", "2i", 0.2258, 0.7853, 0.797], ["O", "2i", 0.285, 0.3461, 0.5961], ["O", "2i", 0.3519, 0.3113, 0.0043]], "relaxed_in": "r²SCAN", "before_relaxation": {"source": "a calculated one from the Alexandria database", "space_group": "P-1", "cell": {"a": 5.114, "b": 6.351, "c": 6.851, "alpha": 109.18, "beta": 90.2, "gamma": 110.79}, "sites": [["Ag", "1a", 0, 0, 0], ["Ba", "1f", 0.5, 0, 0.5], ["W", "2i", 0.2506, 0.5251, 0.8537], ["O", "2i", 0.1366, 0.6757, 0.1595], ["O", "2i", 0.2301, 0.7857, 0.7973], ["O", "2i", 0.2872, 0.3425, 0.6007], ["O", "2i", 0.3506, 0.3121, 0.0053]]}}, "values": {"formation_energy_eV_per_atom": -2.199, "energy_above_hull_meV_per_atom": 40, "cohesive_energy_eV_per_atom": 5.83, "band_gap_eV": 0.41, "gap_is_direct": false, "least_direct_gap_eV": 0.69, "density_g_per_cm3": 6.71, "volume_Å3_per_atom": 15.27, "magnetic_order": "antiferromagnetic", "kind_of_order_is_decided_in_this_method": true, "net_moment_μB_per_formula_unit": 0.0, "formation_energy_with_spin_orbit_eV_per_atom": -2.191, "band_gap_with_spin_orbit_eV": 0.41, "dimensions_of_bonding": 3, "is_polar": false, "nearest_neighbours_Å": {"W–O": 1.75, "Ag–O": 2.09, "Ba–O": 2.63}, "neighbours": {"Ag": "6 O (2 at 2.09, 2 at 2.22 and 2 at 2.83 Å)", "Ba": "6 O (2 at 2.63, 2 at 2.65 and 2 at 2.86 Å) [BaO₆ octahedron, angles 79 to 101°; 4 more O at 3.59 to 3.65 Å]", "W": "6 O at 1.75 to 2.21 Å [WO₆ octahedron, uneven bonds, angles 69 to 105°]", "O1": "2 W at 1.86 and 2.21 Å (106° apart), 1 Ba at 2.63 Å and 1 Ag at 2.83 Å", "O2": "1 W at 1.81 Å, 1 Ag at 2.22 Å (W–O–Ag 120°) and 1 Ba at 2.86 Å", "O3": "1 W at 1.75 Å and 1 Ba at 2.65 Å", "O4": "2 W at 1.96 and 2.12 Å and 1 Ag at 2.09 Å"}, "shortest_distances_of_other_pairs_Å": {"W–W": 3.25, "Ag–W": 3.5, "Ba–W": 3.99}, "lowest_mixture_of_other_formulas": [{"formula": "BaWO4", "space_group": "I4_1/a", "share_of_atoms": 0.5, "formation_energy_eV_per_atom": -2.875, "structure_is_from": "the Materials Project"}, {"formula": "Ag2W2O7", "space_group": "P-1", "share_of_atoms": 0.458, "formation_energy_eV_per_atom": -1.746, "structure_is_from": "the Materials Project"}, {"formula": "O2", "space_group": "C2/m", "share_of_atoms": 0.042, "formation_energy_eV_per_atom": -0.028, "structure_is_from": "the Materials Project"}], "energy_above_that_mixture_meV_per_atom": 40}, "notes_on_the_results": {"notes": ["Through its 6 O, Ag shares edges with 4 W, and corners with 4 Ba and 2 W. Through its 6 O, Ba shares corners with 4 Ag and 8 W. Through its 6 O, W shares edges with 2 Ag and 2 W, and corners with 1 Ag and 4 Ba.", "Without a U, the gap in r²SCAN of a compound with moments on an open d shell can be several times too narrow."]}, "run_times": {"relaxation_and_ground_state": ["The learned potential PET-MAD, first guess at the structure, which DFT may not use (12 atoms): 16 s on 4 vCPUs (AMD EPYC).", "r²SCAN single point (12 atoms, 60 k-points, spin-polarised): 22 s on 4 vCPUs (AMD EPYC).", "r²SCAN single point, 15 runs: from 9 s (12 atoms, 160 k-points, light settings) to 61 s (24 atoms, 280 k-points, spin-polarised) on 16 vCPUs, summing to 7.0 min.", "r²SCAN relaxation (12 atoms, 240 k-points, spin-polarised, 8 steps): 38 s on 16 vCPUs (AMD EPYC).", "r²SCAN single point with band energies, 3 runs (24 atoms, spin-polarised): from 19 s (40 k-points, bands at 13 k-points) to 88 s (280 k-points, bands at 215 k-points) on 16 vCPUs (AMD EPYC), summing to 2.8 min.", "r²SCAN+SOC single point with band energies (24 atoms, 40 k-points, bands at 13 k-points): 3.3 min on 16 vCPUs (AMD EPYC).", "Together these used 3.7 vCPU-hours."]}}